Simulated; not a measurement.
{"formula": "La2Ag3", "space_group": "Fdd2", "property": "electric field gradients and quadrupole couplings", "method": {"name": "r²SCAN", "program": "dft", "known_error": "In our tests on 74 crystals, 83 quadrupole couplings of various elements lay typically 10% from the measured ones, and within 25% four times in five, though small ones can be far off."}, "notes": ["The gradients are for atoms at rest. Vzz is the tensor's principal value of largest size. A coupling is the size of eQVzz/h, for the isotope's tabulated quadrupole moment Q (Stone, IAEA, INDC(NDS)-0833, 2021). A site's number counts its element's sites in the structure's order."], "caution": "Some of these results are doubtful; see the notes after them.", "structure": {"cell": {"a": 10.129, "b": 17.052, "c": 5.943}, "sites": [["La", "16b", 0.0785, 0.1993, 0], ["Ag", "8a", 0, 0, 0.1975], ["Ag", "16b", 0.0733, 0.1238, 0.5065]], "relaxed_in": "r²SCAN", "starting_structure": "a calculated one from the Alexandria database"}, "values": {"sites": {"La": {"Vzz_1e21_V_per_m2": 5.4, "asymmetry": 0.59, "Vzz_axis": "at 62° to its shortest bond (to Ag)", "isotope": "139La", "quadrupole_coupling_size_MHz": 26.9, "highest_NQR_line_MHz": 5.55}, "Ag1": {"Vzz_1e21_V_per_m2": -4.5, "asymmetry": 0.14}, "Ag2": {"Vzz_1e21_V_per_m2": 7.83, "asymmetry": 0.48}}}, "ground_state": {"method": "r²SCAN", "program": "dft", "energy_above_hull_meV_per_atom": 72, "magnetic_order": "none"}, "notes_on_the_results": {"notes": ["At Ag1 and Ag2, a coarser mesh of k-points may change the gradient by up to a quarter, or by 0.04 × 10²¹ V/m² where it is small.", "The remaining notes are on the crystal's structure and ground state.", "Another structure of this formula, one from Alexandria in space group Cmcm, lies 53 meV per atom below the crystal."]}, "run_times": {"this_property": ["r²SCAN single point with electric field gradients, 2 runs (10 atoms): 42 s (768 k-points) and 74 s (1,620 k-points) on 16 vCPUs (Intel Xeon)."]}}